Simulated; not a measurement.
{"series": "The Si vacancy on TiSi (FeB type)", "what_changes": "the face", "about": "These values are gathered from the members' own records, and the series may have further members that aren't given here. A pair of members is compared in the methods that have both. The methods disagree on it if two put it in opposite orders, each by more than any stated margin, and it's otherwise too close to tell if one is within that margin. Signs are counted likewise. A percentage is null where the mean size is within the margin. Agreement between methods doesn't show that they're right.", "quantities": [{"quantity": "its migration barrier in the easiest direction, in eV", "methods_and_checks": ["Plane-wave DFT, on the structures of each member's meta-GGA, which began from a learned potential's search. PBEsol and RPBE are single points. A migration barrier is the highest saddle of the lowest route found on which the defect advances without end, over the lowest form that has the same atoms, which needn't lie on that route. The faces are bare and relaxed, and are ideal cuts unless a note says otherwise. A plane's energy here is the mean of an ideal cut's two sides, so a single face of another plane can be lower. This method missed its lab check. The main method differed from 11 measured barriers of a metal's own adatom, on faces of Al, Cu, Ir, Rh and W, by 22% on average (9 too high), and gave no value for 1 more. Our limit for passing is 20%. Vacancies, formation energies and compounds' faces are unchecked."], "members": [{"note": "Its cell has 96 sites. Some of its structures, but not all, have moments on the slab's held underside, and their magnetism lowers them by up to 0.22 eV in r²SCAN. So that much of its energies' differences may not be the defect's own. The search found other magnetic states, lower by up to 0.22 eV in r²SCAN. Their energies are used, but their structures weren't relaxed again. r²SCAN tends to overstate metals' magnetism. In r²SCAN the Si adatom on (001) forms for under 0.15 eV, so in equilibrium this face wouldn't stay as it was cut.", "r²SCAN": 2.13, "PBEsol": 2.29, "RPBE": 2.06}, {"note": "Its cell has 96 sites. The search found other magnetic states, lower by up to 0.17 eV in r²SCAN. Their energies are used, but their structures weren't relaxed again. r²SCAN tends to overstate metals' magnetism. In r²SCAN the Si adatom on (010) forms for under 0.15 eV, so in equilibrium this face wouldn't stay as it was cut.", "r²SCAN": 1.1, "PBEsol": 1.14, "RPBE": 1.0}]}, {"quantity": "its activation energy in the easiest direction, with its effective formation from the bulk at the exact composition, in eV", "methods_and_checks": ["Plane-wave DFT, on the structures of each member's meta-GGA, which began from a learned potential's search. PBEsol and RPBE are single points. A migration barrier is the highest saddle of the lowest route found on which the defect advances without end, over the lowest form that has the same atoms, which needn't lie on that route. The faces are bare and relaxed, and are ideal cuts unless a note says otherwise. A plane's energy here is the mean of an ideal cut's two sides, so a single face of another plane can be lower. This method missed its lab check. The main method differed from 11 measured barriers of a metal's own adatom, on faces of Al, Cu, Ir, Rh and W, by 22% on average (9 too high), and gave no value for 1 more. Our limit for passing is 20%. Vacancies, formation energies and compounds' faces are unchecked."], "members": [{"member": "(001)", "note": "Its cell has 96 sites. Some of its structures, but not all, have moments on the slab's held underside, and their magnetism lowers them by up to 0.22 eV in r²SCAN. So that much of its energies' differences may not be the defect's own. The search found other magnetic states, lower by up to 0.22 eV in r²SCAN. Their energies are used, but their structures weren't relaxed again. r²SCAN tends to overstate metals' magnetism. In r²SCAN the Si adatom on (001) forms for under 0.15 eV, so in equilibrium this face wouldn't stay as it was cut.", "r²SCAN": 3.61, "PBEsol": 3.75, "RPBE": 3.4}, {"member": "(010)", "note": "Its cell has 96 sites. The search found other magnetic states, lower by up to 0.17 eV in r²SCAN. Their energies are used, but their structures weren't relaxed again. r²SCAN tends to overstate metals' magnetism. In r²SCAN the Si adatom on (010) forms for under 0.15 eV, so in equilibrium this face wouldn't stay as it was cut.", "r²SCAN": 2.43, "PBEsol": 2.51, "RPBE": 2.3}, {"member": "(101)"}, {"member": "(110)"}, {"member": "(110), in a rearranged cut"}]}]}